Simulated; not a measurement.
{"formula": "TcSe3O4", "space_group": "Pm", "property": "refractive index and optical absorption", "method": {"name": "r²SCAN+rVV10 by independent particles, moved to HSE06's gap, without excitons, local fields, phonons or spin–orbit coupling", "program": "dft", "known_error": "In our tests on 54 crystals with direct gaps over 1.2 eV, it missed the refractive index measured below the gap by 3% on average, while Abbe numbers were about a quarter too high, and absorption near the edge was often only half the measured."}, "notes": ["Local fields would lower the index and the absorption most for light polarised perpendicular to its chains.", "Coordinates of k are in the reciprocal axes of the conventional cell."], "caution": "Some of these results are doubtful; see the notes after them.", "values": {"refractive_index_at_long_wavelengths": 3.14, "electronic_permittivity": 10.6, "refractive_index_at_589_nm": 2.45, "refractive_index_at_589_nm_by_polarisation": {"along b": 1.89, "perpendicular to the bc plane": 2.63, "along c": 2.8}, "birefringence_at_long_wavelengths": 1.9, "birefringence_at_589_nm": 0.911, "abbe_number": null, "onset_of_direct_absorption_at_1_per_μm_eV": 0.65, "onset_above_band_gap_eV": 0.12, "onset_of_direct_absorption_at_10_per_μm_eV": 0.82, "direct_absorption_at_589_nm_per_μm": 7.3, "efficiency_of_an_ideal_solar_cell_0.5_μm_thick_by_direct_absorption_percent": 14.8}, "structure": {"cell": {"a": 7.297, "b": 7.266, "c": 6.23, "beta": 98.39}, "sites": [["Tc", "1a", 0, 0, 0], ["Tc", "1b", 0.176, 0.5, 0.8181], ["Se", "1a", 0.4352, 0, 0.6803], ["Se", "1b", 0.7137, 0.5, 0.1378], ["Se", "2c", 0.5128, 0.2655, 0.2282], ["Se", "2c", 0.6584, 0.2021, 0.5748], ["O", "1a", 0.2005, 0, 0.1806], ["O", "1a", 1.048, 0, 0.7403], ["O", "1b", 0.1414, 0.5, 1.0821], ["O", "1b", 0.9684, 0.5, 0.6511], ["O", "2c", 0.306, 0.308, 0.7776], ["O", "2c", 0.8681, 0.192, 0.0312]], "relaxed_in": "r²SCAN+rVV10", "starting_structure": "a calculated one from the Alexandria database"}, "ground_state": {"method": "r²SCAN+rVV10", "program": "dft", "energy_above_hull_meV_per_atom": 164, "magnetic_order": "none"}, "notes_on_the_results": {"notes": ["Every transition is moved up by 0.30 eV, which makes the least direct gap 0.65 eV, as in HSE06. The band gap in HSE06 is 0.53 eV, and without phonons nothing is absorbed between the two.", "The transition across r²SCAN+rVV10's least direct gap, at the zone-boundary point k = (0, 0.5, 0), is weak: its Kane energy 2|p|²/m is 0.28 eV, as a mean over polarisations. No transition at that point up to 3.0 eV higher has a mean Kane energy of 1 eV.", "Some polarisation reaches 1 per μm at 0.65 eV, and at 1.40 eV all of them do, a spread of 0.75 eV. The first polarisation lies along b and the last at 10° from a, 90° apart.", "Up to 8 eV, the mean ε₂, smoothed by 0.1 eV, has peaks of 12 at 0.9 eV, 2.2 at 2.3 eV and 8.7 at 4.5 eV.", "Light of 589 nm lies above the direct gap, so the index there is the real part of a complex one, which we haven't tested and which can change fast with the wavelength. The mean index rises by 0.0446 from 656 to 486 nm, for an Abbe number of 32.5, which doesn't count, since the crystal absorbs at or near those wavelengths.", "The mean indices, the absorption, its onsets and the efficiency are from n and k averaged over the three principal polarisations, whose permittivities are the eigenvalues of the complex tensor. The electronic permittivity is the mean of those eigenvalues in the static limit, and so needn't be the mean index squared. At 589 nm the three polarisations have indices of 1.89, 2.65 and 2.80, and coefficients 4πk/λ of 9.6, 1.1 and 11 per μm. The principal polarisations aren't all linear here, so their indices differ from those of linear ones, which give the birefringence. The onsets that are given for single polarisations are for linear ones, which needn't be these. Where the polarisations differ much, a real film or powder can be far from their mean, depending on its grains' size and orientation.", "Sunlight (AM1.5G) offers 65.9 mA/cm² above the band gap of 0.53 eV, of which a film 500 nm thick on a mirror, with no reflection at its front, absorbs 61.1 by direct transitions. With only the radiative loss of a perfect absorber with that gap, a film's efficiency would be 14.8%.", "Where absorption is strong near so narrow a direct gap, a small error in that gap changes the index greatly, even at long wavelengths. So the index, the permittivity and any birefringence may be far off.", "The onsets share the error of HSE06's gap. In our tests on 27 semiconductors to which it gave under 1 eV, HSE06 missed the measured gap by 0.2 eV on average.", "The remaining notes are on the crystal's structure and ground state.", "The crystal's relaxation moved far from the starting structure.", "Started from a learned potential's guess instead, DFT relaxes the crystal into another form, with space group Pm and 19.91 Å³ per atom, which is 8 meV per atom lower, and which the energy above the hull doesn't count.", "In r²SCAN+rVV10, a gap as narrow as this crystal's is often half the real one, or less."]}, "run_times": {"this_property": ["HSE06 single point with band energies, 2 runs (16 atoms, 54 k-points): 66 s (bands at 5 k-points) and 91 s (bands at 6 k-points) on 16 vCPUs (Intel Xeon).", "HSE06 single point (16 atoms, 54 k-points): 38 s on 16 vCPUs (Intel Xeon).", "r²SCAN+rVV10 single point with independent-particle optics (16 atoms, 112 k-points, 160 bands, k·p interpolation between the k-points): 89 s on 16 vCPUs (Intel Xeon).", "r²SCAN+rVV10 single point with independent-particle optics (16 atoms, 112 k-points, 1 k-point for the optics, 30 empty bands): 18 s on 16 vCPUs (AMD EPYC).", "Together these used 81 vCPU-minutes."]}}